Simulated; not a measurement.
{"formula": "Ag10Ge3S11", "space_group": "P-1", "property": "spin–orbit splittings at the band edges", "method": {"name": "r²SCAN with spin–orbit coupling", "program": "dft", "known_error": "In our tests on 11 semiconductors with no atom heavier than tellurium, r²SCAN's split-off energies were typically 5% under the measured ones (in Carrier and Wei, arXiv:cond-mat/0403409), while its gaps are usually too narrow, and its spin splittings have had only one test against measurement (Sakano et al., arXiv:1205.3005)."}, "notes": ["The bands, and so the gap, were made self-consistent with spin–orbit coupling, with no atom moved.", "The crystal has an inversion, which with time reversal keeps every level twofold, so no band's spins are split.", "Coordinates of k are in the reciprocal axes of the conventional cell.", "The remaining notes are on the crystal's structure and ground state.", "r²SCAN puts Cu's and Ag's filled d levels too high, so such a compound's gap is typically 0.6 to 1.1 eV too narrow, and can close."], "structure": {"cell": {"a": 6.477, "b": 12.462, "c": 13.691, "alpha": 69.1, "beta": 80.61, "gamma": 79.34}, "sites": [["Ag", "2i", 0.0079, 0.265, 0.3139], ["Ag", "2i", 0.061, 0.6894, 0.4701], ["Ag", "2i", 0.1016, 0.9652, 0.6527], ["Ag", "2i", 0.209, 0.5831, 0.0335], ["Ag", "2i", 0.2369, 0.4003, 0.8299], ["Ag", "2i", 0.29, 0.8373, 0.1227], ["Ag", "2i", 0.2838, 0.3591, 0.6298], ["Ag", "2i", 0.3201, 0.0258, 0.8994], ["Ag", "2i", 0.3316, 0.7312, 0.8104], ["Ag", "2i", 0.3995, 0.9653, 0.2949], ["Ge", "2i", 0.1953, 0.181, 0.0641], ["Ge", "2i", 0.2982, 0.5154, 0.3017], ["Ge", "2i", 0.4849, 0.2067, 0.4598], ["S", "2i", 0.0261, 0.3349, 0.1064], ["S", "2i", 0.0302, 0.5277, 0.6614], ["S", "2i", 0.1062, 0.0135, 0.1808], ["S", "2i", 0.1089, 0.2057, 0.9057], ["S", "2i", 0.1823, 0.8682, 0.5148], ["S", "2i", 0.2819, 0.1532, 0.6133], ["S", "2i", 0.3228, 0.6872, 0.3084], ["S", "2i", 0.3951, 0.1719, 0.3283], ["S", "2i", 0.4554, 0.8217, 0.9462], ["S", "2i", 0.4757, 0.4971, 0.1537], ["S", "2i", 0.4842, 0.3977, 0.4341]], "relaxed_in": "r²SCAN", "starting_structure": "a guess, made by putting other elements into another crystal's structure, and relaxing or resizing it with learned potentials"}, "values": {"r²SCAN_gap_without_the_coupling_eV": 1.2, "r²SCAN_gap_with_the_coupling_eV": 1.19, "valence_top_at": "near k = (0.48, 0.6, 0.4)", "conduction_bottom_at": "Γ", "valence_spin_splitting_meV": 0, "valence_spin_splitting_coefficient_α_eV_Å": 0, "conduction_spin_splitting_meV": 0, "conduction_spin_splitting_coefficient_α_eV_Å": 0}, "ground_state": {"method": "r²SCAN", "program": "dft", "energy_above_hull_meV_per_atom": 1, "magnetic_order": "none"}, "notes_on_the_results": {"notes": ["Without the coupling, neither edge is a threefold level that lies clear of the other bands, so no split-off energy is given."]}, "run_times": {"this_property": ["r²SCAN+SOC single point with band energies (48 atoms, 12 k-points, with a search for the band edges over many further k-points): 64 s on 16 vCPUs (AMD EPYC)."]}}